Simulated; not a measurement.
{"formula": "Sr2MnS2F2", "space_group": "P-4m2", "property": "Bader charges", "method": {"name": "r²SCAN, with Bader's analysis of the density", "program": "our DFT code", "known_error": "In our tests on over 100 crystals, our DFT code's and VASP's mean charges of an element differed by 0.01 e in the median, and by about 0.3 e at most, in perchlorates, where our DFT code's match a calculation with all the electrons."}, "notes": ["A Bader charge is not an oxidation state: in a salt it's usually smaller, and in an alloy it also counts how the atoms share the space.", "Our own script averages the atoms' charges, and gives any maximum of the density on a bond between two like atoms of a non-metal or metalloid to those atoms.", "The remaining notes are on the crystal's structure and ground state.", "r²SCAN can choose the wrong magnetic order, or give one to a crystal that really has none."], "caution": "The crystal's structure or ground state is in some doubt; see the notes after the results.", "values": {"mean_charges_e": {"Sr": 1.63, "Mn": 1.15, "S": -1.35, "F": -0.86}, "mean_basin_volumes_Å3": {"Sr": 16.9, "Mn": 13.9, "S": 31.0, "F": 13.6}}, "structure": {"cell": {"a": 3.922, "c": 8.894}, "sites": [["Sr", "2g", 0, 0.5, 0.3348], ["Mn", "1a", 0, 0, 0], ["S", "2g", 0, 0.5, 0.8374], ["F", "1c", 0.5, 0.5, 0.5], ["F", "1d", 0, 0, 0.5]], "relaxed_in": "r²SCAN", "starting_structure": "a calculated one from the Open Quantum Materials Database"}, "ground_state": {"method": "r²SCAN", "program": "our DFT code", "energy_above_hull_meV_per_atom": 22, "magnetic_order": "antiferromagnetic"}, "notes_on_the_results": {"notes": ["The remaining notes are on the crystal's structure and ground state.", "Without a U, the gap in r²SCAN of a compound with moments on an open d shell can be several times too narrow."]}, "run_times": {"this_property": ["Our DFT code, r²SCAN single point with Bader charges (14 atoms, 147 k-points, spin-polarised): 57 s on 4 vCPUs (AMD EPYC)."]}}